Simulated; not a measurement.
{"formula": "NbZn", "space_group": "P4/mmm", "property": "electric field gradients and quadrupole couplings", "method": {"name": "r²SCAN", "program": "dft", "known_error": "In our tests on 74 crystals, 83 quadrupole couplings of various elements lay typically 10% from the measured ones, and within 25% four times in five, though small ones can be far off."}, "notes": ["The gradients are for atoms at rest. Vzz is the tensor's principal value of largest size. A coupling is the size of eQVzz/h, for the isotope's tabulated quadrupole moment Q (Stone, IAEA, INDC(NDS)-0833, 2021)."], "caution": "Some of these results are doubtful; see the notes after them.", "structure": {"cell": {"a": 2.833, "c": 3.955}, "sites": [["Nb", "1a", 0, 0, 0], ["Zn", "1d", 0.5, 0.5, 0.5]], "relaxed_in": "r²SCAN", "starting_structure": "a calculated one from the Alexandria database"}, "values": {"sites": {"Nb": {"Vzz_1e21_V_per_m2": 6.62, "asymmetry": 0.0, "Vzz_axis": "along c", "isotope": "93Nb", "quadrupole_coupling_size_MHz": 51.2, "highest_NQR_line_MHz": 8.54}, "Zn": {"Vzz_1e21_V_per_m2": -4.81, "asymmetry": 0.0, "isotope": "67Zn", "quadrupole_coupling_size_MHz": 14.2, "highest_NQR_line_MHz": 4.25}}}, "ground_state": {"method": "r²SCAN", "program": "dft", "energy_above_hull_meV_per_atom": 67, "magnetic_order": "none"}, "notes_on_the_results": {"notes": ["By Löwdin's projections, Nb's d orbitals hold 4.76 electrons, and dxy + dx²−y² − (dxz + dyz)/2 − dz² is +0.11, with z along the axis of Vzz. These counts move charge from anions to cations, so they compare only between sites with like neighbours, and to about 0.03 electron. A positive imbalance makes Vzz more positive, but uneven p orbitals, which aren't counted, often outweigh it.", "At Zn, a coarser mesh of k-points may change the gradient by up to a quarter, or by 0.04 × 10²¹ V/m² where it is small."]}, "run_times": {"this_property": ["r²SCAN single point with electric field gradients, 2 runs (2 atoms): 8 s (12,000 k-points) and 19 s (31,360 k-points) on 4 vCPUs (AMD EPYC).", "r²SCAN single point (2 atoms, 6,358 k-points): 9 s on 4 vCPUs (AMD EPYC).", "Together these used 2.4 vCPU-minutes."]}}